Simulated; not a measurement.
{"formula": "Hg", "space_group": "Im-3m", "property": "band gap", "method": {"name": "HSE06, without phonons or spin–orbit coupling", "program": "dft", "known_error": "In our tests HSE06 closed several narrow gaps, of up to 0.3 eV, and an optical one of 0.75 eV. A zero can also be false where the real crystal has a lower symmetry."}, "values": {"band_gap_eV": 0.0, "band_gap_with_spin_orbit_eV": null}, "measured": ["Measured on Hg (solid): band gap 0 eV (a metal, no gap).", "Measured on Hg (solid, R-3m): band gap 0 eV (a metal, no gap)."], "structure": {"cell": {"a": 3.78}, "sites": [["Hg", "2a", 0, 0, 0]], "relaxed_in": "r²SCAN", "starting_structure": "a calculated one from the Materials Project"}, "ground_state": {"method": "r²SCAN", "program": "dft", "energy_above_hull_meV_per_atom": 0, "band_gap_eV": 0.0, "band_gap_with_spin_orbit_eV": 0.0, "magnetic_order": "none"}, "notes_on_the_results": {"notes": ["HSE06 with spin–orbit coupling wasn't run, since so plain a metal would have no gap with it either.", "The remaining notes are on the crystal's structure and ground state.", "The crystal's relaxation began in space group P-1 with 3 atoms in the primitive cell, and ended within 0.03 Å of the higher symmetry of space group Im-3m."]}, "run_times": {"this_property": ["HSE06 single point (1 atom, 8×8×8 k-mesh): 4 s on 16 vCPUs (AMD EPYC)."]}}